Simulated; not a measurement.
{"formula": "BaTiO3", "space_group": "R3m", "property": "a dopant's or impurity's charge states, levels and formation energy", "of": {"defect": "interstitial Co"}, "series": ["Guests between the atoms in BaTiO3 (R3m)", "Co between the atoms in different crystals"], "results": {"r²SCAN": {"method": {"name": "r²SCAN supercell at one k-point, searched from several starting structures in PBEsol, corrected for its size, and set against HSE06's band edges, with the energies of the states that are stable or nearly so from a larger supercell of 130 atoms", "program": "VASP 6.6.1 for the supercells and the alignment of the band edges, and our DFT code for the host's permittivities, gap in HSE06 and competing phases, with our own scripts for the search, the relaxations and the size correction", "known_error": "As it's run here, against 10 measured levels of interstitials (all in Si or Ge), this method was 0.08 eV off on average, or 7% of the gap (18% at worst), where guessing mid-gap is 27% off. Any that it didn't find in the gap (2) count as at its edge. That passed our mark. The tests of the method as it's run here weren't blind: the calculation, and our rules for which values count, were refined after results on those cases had been seen, though nothing was fitted to them. Formation energies were checked only for 8 interstitial 3d metals in Si, and were 0.43 eV (16%) from measured ones on average, and mostly too low.", "formation_energies": "They are VASP's, all lowered by 0.45 eV, which is our DFT code's difference from it on single points at a charge of +2, each with its own elements. That is because VASP's PAW files here are lighter. At a charge of +4 the shifted energy still lies about 0.16 eV above our DFT code's. The codes' difference can change with the guest's valence and bonds, so at another charge most of that shift may not apply."}, "values": {"host_band_gap_in_HSE06_eV": 3.96, "stable_charges": null, "transition_levels": [{"charges": "+4/+3", "above_valence_band_eV": 0.67, "below_conduction_band_eV": 3.29}, {"charges": "+3/+2", "above_valence_band_eV": 1.79, "below_conduction_band_eV": 2.17}, {"charges": "+2/+1", "above_valence_band_eV": 2.75, "below_conduction_band_eV": 1.21}, {"charges": "+1/0", "above_valence_band_eV": null, "below_conduction_band_eV": null}, {"charges": "0/-1", "above_valence_band_eV": null, "below_conduction_band_eV": null}], "formation_energy_with_fermi_level_at_valence_band_top_eV": {"+4": -4.28, "+3": -3.61, "+2": -1.81, "+1": 0.93, "0": null, "-1": 8.45}, "formation_energy_with_fermi_level_in_mid_gap_eV": 2.14, "growth_for_these_energies": {"favours_the_defect": "most", "chemical_potentials_from_elements_at_0_K_eV": {"Co": 0.0}, "in_equilibrium_with": ["elemental Co"]}, "unpaired_electrons": {"+4": 3, "+3": 2, "+2": 1, "+1": 0, "0": 1, "-1": null}, "capture_of_a_carrier": {"charge_before": 3, "captures": "electron", "zero_phonon_line_eV": 2.16, "relaxation_energy_eV": 0.71, "mean_phonon_energy_meV": 67, "huang_rhys_factor": 10.6, "classical_barrier_to_nonradiative_capture_eV": 0.74, "emission_peak_if_radiative_eV": 1.45, "emission_width_at_300_K_eV": 0.55}}, "bader_charges": {"method": "Bader's partition of r²SCAN's density in our DFT code, on VASP's structures and spins, in units of e. They are usually much smaller than formal charges.", "by_the_cell's_charge": {"+4": {"guest": 1.47, "nearest_neighbours": [{"element": "O", "count": 4, "mean_charge": -1.1, "in_the_perfect_crystal": -1.29}]}, "+3": {"guest": 1.32, "nearest_neighbours": [{"element": "O", "count": 4, "mean_charge": -1.19, "in_the_perfect_crystal": -1.29}]}, "+2": {"guest": 1.07, "nearest_neighbours": [{"element": "O", "count": 4, "mean_charge": -1.25, "in_the_perfect_crystal": -1.29}]}, "+1": {"guest": 0.77, "nearest_neighbours": [{"element": "O", "count": 4, "mean_charge": -1.26, "in_the_perfect_crystal": -1.29}]}, "−1": {"guest": 0.49, "nearest_neighbours": [{"element": "Ti", "count": 1, "mean_charge": 1.84, "in_the_perfect_crystal": 2.3}, {"element": "O", "count": 3, "mean_charge": -1.25, "in_the_perfect_crystal": -1.29}]}}}, "second_code": {"method": "Our DFT code repeated the stable states in r²SCAN as single points on VASP's structures and spins, with its own PAW files and its own energies of the elements. It then searched each for a lower electronic state, with the spin free and the atoms held. The structures, the band edges, any change in a larger supercell and any hydrogen-like estimate are taken from the first calculation, so those aren't checked. For a localised carrier only the closed shell at its structure was repeated, since its energy is taken from that.", "levels_above_valence_band": {"(+4/+3)": {"VASP_eV": 0.67, "dft_eV": 0.8, "difference_as_percent_of_the_gap": 3.2}, "(+3/+2)": {"VASP_eV": 1.79, "dft_eV": 1.83, "difference_as_percent_of_the_gap": 0.9}, "(+2/+1)": {"VASP_eV": 2.75, "dft_eV": 2.79, "difference_as_percent_of_the_gap": 1.1}}, "formation_energy_from_the_elements_in_mid_gap": {"dft_eV": 2.14, "difference_as_percent": -17.3}, "search_by_charge": {"+4": "It found no state more than 0.05 eV lower.", "+3": "It found no state more than 0.05 eV lower.", "+2": "It found no state more than 0.05 eV lower.", "+1": "It found no state more than 0.05 eV lower.", "−1": "It found no state more than 0.05 eV lower."}}, "g0w0": {"method": "Our DFT code ran G₀W₀ from r²SCAN, without spin–orbit coupling, on the host's own cell, with a k-mesh of 4×4×4, and on the defect's closed shells, with the supercell's 60 sites and one k-point. A closed shell's quasiparticle gives the level with the atoms held, and our own code corrects that for the cell's size, taking its charge as a point. VASP's energy of the relaxation that follows is added where an electron leaves, and subtracted where one arrives. A level that takes several electrons at once is the mean of its steps. These levels weren't converged in the cell's size or checked against measurements, and a d or f level can depend strongly on the functional from which G₀W₀ starts.", "host's_gap_eV": 4.08, "levels": {"(+2/+1)": {"r²SCAN's_level_as_percent_of_HSE06's_gap": 69, "G₀W₀'s_level_above_its_valence_band_eV": 2.78, "as_percent_of_its_gap": 68, "steps": [{"from_charge": 1, "to_charge": 2, "G₀W₀'s_level_with_the_atoms_held_eV": 2.25, "r²SCAN's_relaxation_energy_eV": 0.68, "change_in_a_larger_supercell_eV": -0.14}]}}}}, "HSE06": {"method": {"name": "HSE06 supercell at one k-point, with the atoms relaxed from where r²SCAN left them after a search in PBEsol, and also from where the other hybrid did, and corrected for its size, with r²SCAN's changes of energy in a larger supercell of 130 atoms", "program": "Our DFT code, after the semilocal runs in VASP 6.6.1, with our own scripts for the search, the relaxations and the size correction", "known_error": "As it's run here, against 9 measured levels of interstitials (all in Si or Ge), this method was 0.13 eV off on average, or 12% of the gap (28% at worst), where guessing mid-gap is 26% off. Any that it didn't find in the gap (2) count as at its edge. That missed our pass mark, since it lacked over a fifth of the levels. It gave no value for 1 more. The tests of the method as it's run here weren't blind: the calculation, and our rules for which values count, were refined after results on those cases had been seen, though nothing was fitted to them."}, "values": {"host_band_gap_eV": 4.16, "stable_charges": [5, 3, 2, 1, 0, -1], "further_charges_may_be_stable": true, "transition_levels": [{"charges": "+5/+3", "above_valence_band_eV": 0.33, "below_conduction_band_eV": 3.83}, {"charges": "+3/+2", "above_valence_band_eV": 1.76, "below_conduction_band_eV": 2.4}, {"charges": "+2/+1", "above_valence_band_eV": 2.99, "below_conduction_band_eV": 1.16}, {"charges": "+1/0", "above_valence_band_eV": 3.54, "below_conduction_band_eV": 0.62}, {"charges": "0/-1", "above_valence_band_eV": 3.74, "below_conduction_band_eV": 0.42}], "capture_of_a_carrier": {"charge_before": 3, "captures": "electron", "zero_phonon_line_eV": 2.4, "relaxation_energy_eV": 0.84, "mean_phonon_energy_meV": 70, "huang_rhys_factor": 12.0, "classical_barrier_to_nonradiative_capture_eV": 0.72, "emission_peak_if_radiative_eV": 1.56, "emission_width_at_300_K_eV": 0.61}}}, "DD-RSH-CAM": {"method": {"name": "DD-RSH-CAM supercell at one k-point, with the atoms relaxed from where r²SCAN left them after a search in PBEsol, and also from where the other hybrid did, and corrected for its size, with r²SCAN's changes of energy in a larger supercell of 130 atoms", "program": "Our DFT code, after the semilocal runs in VASP 6.6.1, with our own scripts for the search, the relaxations and the size correction", "known_error": "As it's run here, against 9 measured levels of interstitials (all in Si or Ge), this method was 0.23 eV off on average, or 20% of the gap (54% at worst), and mostly too high, where guessing mid-gap is 26% off. Any that it didn't find in the gap (2) count as at its edge. That missed our pass mark, since it lacked over a fifth of the levels. It gave no value for 1 more. The tests of the method as it's run here weren't blind: the calculation, and our rules for which values count, were refined after results on those cases had been seen, though nothing was fitted to them."}, "values": {"host_band_gap_eV": 5.19, "stable_charges": null, "transition_levels": [{"charges": "+3/+2", "above_valence_band_eV": 1.9, "below_conduction_band_eV": 3.29}, {"charges": "+2/+1", "above_valence_band_eV": 3.76, "below_conduction_band_eV": 1.43}, {"charges": "+1/-1", "above_valence_band_eV": 4.18, "below_conduction_band_eV": 1.01}], "capture_of_a_carrier": {"charge_before": 3, "captures": "electron", "zero_phonon_line_eV": 3.29, "relaxation_energy_eV": 1.41, "mean_phonon_energy_meV": 81, "huang_rhys_factor": 17.4, "classical_barrier_to_nonradiative_capture_eV": 0.63, "emission_peak_if_radiative_eV": 1.88, "emission_width_at_300_K_eV": 0.83}}}}, "formation_energy_from_the_elements_in_mid_gap": {"about": "The guest comes from its element at 0 K, and any atom that it replaces returns to its own, so no compound limits their chemical potentials. The Fermi level is in the middle of HSE06's gap, and each method has its own lowest charge there. The elements have r²SCAN's structures and magnetic orders in each method, but for weak moments and moves worth under 0.05 eV, and any change that r²SCAN found in a larger supercell is added in each. Unless it's noted otherwise, the r²SCAN and rev-vdW-DF2 values are VASP's, shifted by our DFT code's difference from it on single points in r²SCAN. The HSE06 value comes from the same code and supercells as its levels, with no dispersion forces. The rev-vdW-DF2 value comes from single points in VASP on r²SCAN's structures and spins, at each charge within 0.5 eV of the lowest in r²SCAN. HSE06's and rev-vdW-DF2's formation energies haven't been checked against measurements. HSE06's value rests on elemental Co, and a hybrid is poorly suited to a magnetic metal. The shift of VASP's values is 0.45 eV downwards.", "r²SCAN": {"program": "VASP, shifted towards our DFT code", "charge": 2, "energy_eV": 2.14}, "HSE06": {"program": "our DFT code", "charge": 2, "energy_eV": 1.59, "by_charge_with_fermi_level_at_valence_band_top_eV": {"+5": -4.99, "+3": -4.33, "+2": -2.57, "+1": 0.42, "0": 3.96, "−1": 7.7}}, "rev-vdW-DF2": {"program": "VASP, shifted towards our DFT code", "charge": 2, "energy_eV": 2.62}, "agreement": {"on_the_sign": "they agree", "spread_eV": 1.03, "spread_as_percent_of_the_mean_size": 49}}, "explaining_quantities": {"about": "These are for the first supercell, and the charges that came out stable, except those whose energy is only an estimate. Each functional relaxes from the last one's structure, and stops once it's predicted to gain under 8 meV more (16 in r²SCAN, after its first step), so distances may be a few hundredths of an Å off its own minimum, or still the last one's. One k-point can split bonds that should be equal, by as much as 6% for a soft centre in a narrow gap, and so a splitting of that size doesn't show a real distortion. A guest's move off its site may be false too. Orbitals are Kohn–Sham ones at the supercell's one k-point, which misses the band edges, and count from that functional's own valence-band top with no correction for the cell's charge, so they aren't transition levels. The nearest atoms needn't all be bonded.", "host_band_edges_on_r²SCAN's_structure_with_the_mean_potentials_aligned": {"r²SCAN": {"valence_band_top_eV": 0.0, "conduction_band_bottom_eV": 2.83}, "HSE06": {"valence_band_top_eV": -0.73, "conduction_band_bottom_eV": 3.23}}, "host_static_permittivity_in_r²SCAN_principal_values": [23.8, 46.5, 46.5], "r²SCAN": {"moments_and_shares": "within VASP's atomic spheres", "by_charge": {"+4": {"is_settled": false, "nearest_atoms_Å": {"O": [1.78, 1.78, 1.78, 1.78]}, "largest_move_of_a_host_atom_Å": 0.57, "the_cell's_moment_μB": 3, "moment_on_the_guest_μB": 1.93, "highest_filled_orbital": {"eV": -0.14, "percent_on_the_guest": 3}, "lowest_empty_orbital": {"eV": 0.43, "percent_on_the_guest": 75}}, "+3": {"is_settled": false, "nearest_atoms_Å": {"O": [1.82, 1.82, 1.83, 1.83]}, "largest_move_of_a_host_atom_Å": 0.58, "the_cell's_moment_μB": 2, "moment_on_the_guest_μB": 1.57, "highest_filled_orbital": {"eV": 0.35, "percent_on_the_guest": 74}, "lowest_empty_orbital": {"eV": 1.48, "percent_on_the_guest": 75}}, "+2": {"is_settled": false, "nearest_atoms_Å": {"O": [1.86, 1.86, 1.92, 1.92]}, "largest_move_of_a_host_atom_Å": 0.54, "the_cell's_moment_μB": 1, "moment_on_the_guest_μB": 0.96, "highest_filled_orbital": {"eV": 1.09, "percent_on_the_guest": 77}, "lowest_empty_orbital": {"eV": 2.58, "percent_on_the_guest": 73}}, "+1": {"is_settled": false, "nearest_atoms_Å": {"O": [1.91, 1.92, 1.94, 1.95]}, "largest_move_of_a_host_atom_Å": 0.46, "the_cell's_moment_μB": 0, "highest_filled_orbital": {"eV": 1.99, "percent_on_the_guest": 78}, "lowest_empty_orbital": {"eV": 2.82, "percent_on_the_guest": 3}}, "0": {"is_settled": false, "nearest_atoms_Å": {"O": [1.93, 1.93, 1.94, 1.95]}, "largest_move_of_a_host_atom_Å": 0.47, "percent_of_the_trapped_carrier_on_the_guest": 2}, "-1": {"is_settled": false, "nearest_atoms_Å": {"O": [1.86, 1.87, 1.88], "Ti": [1.93]}, "largest_move_of_a_host_atom_Å": 0.74, "the_cell's_moment_μB": 0, "highest_filled_orbital": {"eV": 2.41, "percent_on_the_guest": 65}, "lowest_empty_orbital": {"eV": 2.86, "percent_on_the_guest": 2}}}}, "HSE06": {"moments_and_shares": "Hirshfeld's and Voronoi's, in our DFT code", "by_charge": {"+5": {"nearest_atoms_Å": {"O": [1.76, 1.76, 1.76, 1.76]}, "largest_move_of_a_host_atom_Å": 0.64, "the_cell's_moment_μB": 2, "moment_on_the_guest_μB": 2.13, "highest_filled_orbital": {"eV": -0.09, "percent_on_the_guest": 1}, "lowest_empty_orbital": {"eV": 1.9, "percent_on_the_guest": 0}}, "+3": {"nearest_atoms_Å": {"O": [1.81, 1.81, 1.81, 1.82]}, "largest_move_of_a_host_atom_Å": 0.63, "the_cell's_moment_μB": 2, "moment_on_the_guest_μB": 1.68, "highest_filled_orbital": {"eV": -0.09, "percent_on_the_guest": 0}, "lowest_empty_orbital": {"eV": 3.33, "percent_on_the_guest": 70}}, "+2": {"nearest_atoms_Å": {"O": [1.85, 1.86, 1.91, 1.91]}, "largest_move_of_a_host_atom_Å": 0.56, "the_cell's_moment_μB": 1, "moment_on_the_guest_μB": 0.93, "highest_filled_orbital": {"eV": 0.61, "percent_on_the_guest": 59}, "lowest_empty_orbital": {"eV": 4.19, "percent_on_the_guest": 2}}, "+1": {"nearest_atoms_Å": {"O": [1.93, 1.93, 1.96, 1.96]}, "largest_move_of_a_host_atom_Å": 0.47, "the_cell's_moment_μB": 0, "highest_filled_orbital": {"eV": 1.96, "percent_on_the_guest": 77}, "lowest_empty_orbital": {"eV": 4.25, "percent_on_the_guest": 1}}, "0": {"nearest_atoms_Å": {"O": [1.95, 1.96, 1.98, 1.98]}, "largest_move_of_a_host_atom_Å": 0.47, "the_cell's_moment_μB": 1, "moment_on_the_guest_μB": 0.0, "highest_filled_orbital": {"eV": 2.47, "percent_on_the_guest": 0}, "lowest_empty_orbital": {"eV": 4.18, "percent_on_the_guest": 1}}, "-1": {"nearest_atoms_Å": {"O": [1.95, 1.96, 1.97, 1.98]}, "largest_move_of_a_host_atom_Å": 0.46, "the_cell's_moment_μB": 2, "moment_on_the_guest_μB": 0.0, "highest_filled_orbital": {"eV": 2.68, "percent_on_the_guest": 0}, "lowest_empty_orbital": {"eV": 4.19, "percent_on_the_guest": 1}}}}, "DD-RSH-CAM": {"moments_and_shares": "Hirshfeld's and Voronoi's, in our DFT code", "by_charge": {"+5": {"is_settled": false, "nearest_atoms_Å": {"O": [1.81, 1.81, 1.81, 1.81]}, "largest_move_of_a_host_atom_Å": 0.66, "the_cell's_moment_μB": 4, "moment_on_the_guest_μB": 1.96, "highest_filled_orbital": {"eV": -0.17, "percent_on_the_guest": 0}, "lowest_empty_orbital": {"eV": 3.17, "percent_on_the_guest": 0}}, "+3": {"is_settled": false, "nearest_atoms_Å": {"O": [1.81, 1.81, 1.81, 1.81]}, "largest_move_of_a_host_atom_Å": 0.64, "the_cell's_moment_μB": 2, "moment_on_the_guest_μB": 1.96, "highest_filled_orbital": {"eV": -0.08, "percent_on_the_guest": 0}, "lowest_empty_orbital": {"eV": 4.79, "percent_on_the_guest": 47}}, "+2": {"is_settled": false, "nearest_atoms_Å": {"O": [1.94, 1.94, 1.95, 1.95]}, "largest_move_of_a_host_atom_Å": 0.59, "the_cell's_moment_μB": 3, "moment_on_the_guest_μB": 2.67, "highest_filled_orbital": {"eV": 0.43, "percent_on_the_guest": 18}, "lowest_empty_orbital": {"eV": 5.17, "percent_on_the_guest": 2}}, "+1": {"is_settled": false, "nearest_atoms_Å": {"O": [1.94, 1.94, 1.98, 1.99]}, "largest_move_of_a_host_atom_Å": 0.56, "the_cell's_moment_μB": 2, "moment_on_the_guest_μB": 2.63, "highest_filled_orbital": {"eV": 2.14, "percent_on_the_guest": 2}, "lowest_empty_orbital": {"eV": 5.29, "percent_on_the_guest": 0}}, "-1": {"is_settled": false, "nearest_atoms_Å": {"O": [2.04, 2.05, 2.07, 2.07], "Ba": [2.44, 2.46]}, "largest_move_of_a_host_atom_Å": 0.45, "the_cell's_moment_μB": 0, "moment_on_the_guest_μB": 1.89, "highest_filled_orbital": {"eV": 2.04, "percent_on_the_guest": 0}, "lowest_empty_orbital": {"eV": 5.18, "percent_on_the_guest": 1}}}}}, "structure": {"host": {"relaxed_in": "r²SCAN", "relaxed_by": "our DFT code", "cell": {"a": 5.68, "c": 6.994}, "sites": [["Ba", "3a", 0, 0, 0], ["Ti", "3a", 0, 0, 0.4865], ["O", "9b", 0.1634, 0.8366, 0.3496]], "starting_structure": "a measured one from the Crystallography Open Database"}, "defect_in_r²SCAN": {"supercell_vectors_Å": [[-5.68, 6.558, -4.663], [2.84, 8.198, 4.663], [5.68, 6.558, -4.663]], "the_16_nearest_atoms_from_the_guest_by_charge_Å": {"+4, not settled": [["O", 1.24, 0.74, 1.04], ["O", -0.02, -1.45, 1.03], ["O", -0.02, 1.46, -1.01], ["O", -1.28, -0.72, -1.02], ["Ba", -1.83, 1.06, 1.42], ["Ba", 1.81, -1.04, -1.49], ["Ti", 1.56, -0.91, 2.39], ["Ti", -1.42, -2.65, -0.1], ["Ti", 1.57, 2.56, -0.08], ["Ti", -1.42, 0.83, -2.53], ["O", -0.01, 0.01, -3.41], ["O", 2.78, -1.61, 1.16], ["O", 2.78, 1.65, -1.14], ["O", -0.02, -3.25, -1.15], ["O", -0.03, 0.02, 3.48], ["O", -0.05, 3.3, 1.19]], "+3, not settled": [["O", -0.02, -1.49, 1.05], ["O", 1.27, 0.76, 1.07], ["O", -1.31, -0.73, -1.04], ["O", -0.02, 1.5, -1.04], ["Ba", -1.82, 1.06, 1.42], ["Ba", 1.83, -1.04, -1.49], ["Ti", 1.55, -0.9, 2.34], ["Ti", 1.56, 2.51, -0.09], ["Ti", -1.38, -2.61, -0.1], ["Ti", -1.38, 0.81, -2.5], ["O", 0.0, 0.01, -3.42], ["O", 2.8, -1.62, 1.16], ["O", 2.8, 1.66, -1.15], ["O", -0.01, -3.27, -1.16], ["O", -0.05, 0.02, 3.5], ["O", -0.06, 3.32, 1.21]], "+2, not settled": [["O", 1.29, 0.78, 1.09], ["O", -1.34, -0.74, -1.06], ["O", -0.03, -1.57, 1.11], ["O", -0.04, 1.58, -1.09], ["Ba", -1.86, 1.06, 1.34], ["Ba", 1.74, -1.02, -1.53], ["Ti", 1.44, -0.89, 2.24], ["Ti", 1.45, 2.49, -0.17], ["Ti", -1.41, -2.56, -0.14], ["Ti", -1.41, 0.81, -2.52], ["O", 2.76, -1.61, 1.15], ["O", 2.77, 1.67, -1.19], ["O", -0.09, 0.04, 3.46], ["O", -0.02, 0.01, -3.47], ["O", -0.04, -3.26, -1.2], ["O", -0.1, 3.33, 1.18]], "+1, not settled": [["O", -1.32, 0.84, 1.09], ["O", 0.1, -1.57, 1.09], ["O", 0.08, 1.55, -1.16], ["O", 1.41, -0.75, -1.12], ["Ba", 1.87, 0.97, 1.27], ["Ba", -1.65, -0.97, -1.58], ["Ti", -1.36, -0.84, 2.12], ["Ti", -1.36, 2.44, -0.21], ["Ti", 1.46, -2.49, -0.21], ["Ti", 1.46, 0.8, -2.56], ["O", -2.71, -1.62, 1.1], ["O", -2.73, 1.66, -1.24], ["O", 0.08, -3.22, -1.23], ["O", 0.14, 0.05, 3.45], ["O", 0.15, 3.27, 1.11], ["O", 0.08, 0.0, -3.58]], "0, not settled": [["O", 0.05, -1.55, 1.13], ["O", -1.34, 0.84, 1.1], ["O", 1.4, -0.72, -1.13], ["O", 0.05, 1.57, -1.15], ["Ba", 1.8, 1.04, 1.34], ["Ba", -1.73, -0.93, -1.52], ["Ti", -1.43, -0.8, 2.19], ["Ti", 1.41, -2.43, -0.16], ["Ti", -1.46, 2.51, -0.11], ["Ti", 1.4, 0.85, -2.5], ["O", 0.03, -3.17, -1.19], ["O", -2.78, -1.59, 1.13], ["O", 0.09, 0.1, 3.48], ["O", -2.79, 1.69, -1.23], ["O", 0.09, 3.32, 1.14], ["O", 2.94, -1.55, 1.17]], "-1, not settled": [["O", 0.0, 1.86, 0.13], ["O", -1.61, -0.94, 0.12], ["O", 1.61, -0.95, 0.18], ["Ti", 0.02, -0.02, 1.93], ["Ba", 0.01, -0.01, -2.51], ["O", -1.47, 0.85, 2.58], ["O", 1.48, 0.87, 2.62], ["O", 0.01, -1.73, 2.62], ["Ba", -0.01, -3.24, 0.14], ["Ba", -2.81, 1.62, 0.13], ["Ba", 2.82, 1.62, 0.13], ["Ti", 2.83, -1.63, -1.06], ["Ti", 0.01, 3.26, -1.06], ["Ti", -2.81, -1.62, -1.11], ["O", 2.84, -0.03, -2.15], ["O", 1.44, -2.46, -2.17]]}}}, "notes": {"on all the methods": ["Charges from +5 to −1 were calculated, in a supercell of 60 atoms whose images lie 9.8 Å apart. There, at one mean-value k-point, away from Γ, VASP relaxed 156 defect structures with PBEsol, and then, with r²SCAN, the best at each charge that the defect held. A relaxation stops, often at its first step in the second functional, once it is predicted to gain under 4 meV more in the first or 8 meV in the second (16 after its first step), and that gain is counted. One that runs out of steps may have up to 50 meV left. The size correction (after Kumagai and Oba) uses a static permittivity of 24 to 47 by axis. Of the structures in PBEsol, 84 began from random places, at charges of +5, +4, +3, +2, +1, 0 and −1, and three of these came to no usable end. Where PBEsol left other forms near the best there, the lowest few were relaxed in r²SCAN too. Last, four in PBEsol began from the best structure of a nearby charge. That stage, with its finds carried to nearby charges, lowered the first supercell's own state by 0.05 eV at +5, 0.06 eV at +4, 0.13 eV at +3, 0.08 eV at +2, 0.10 eV at +1 and 0.13 eV at 0.", "Only its likeliest places and some random ones were calculated, so a lower one may have been missed.", "A guest that takes a host atom's site, and leaves that atom between the others, can count as this defect too, but the search often misses such forms. The values aren't compared with those of the two as separate defects, which may cost less.", "Only the nearest neighbours are listed, so longer bonds may be left out.", "Every value leaves out spin–orbit coupling, which in r²SCAN hardly changes the host's gap.", "The host was relaxed with its symmetry kept. On a coarser k-mesh that both codes took, VASP's gap with the supercell's PAW files differs from our DFT code's in HSE06 by −0.079 eV (−2.0%), and in DD-RSH-CAM by −0.089 eV (−1.8%). The conduction-band bottom is set by our DFT code's gap, so depths below it from VASP's cells would change by as much against VASP's own.", "DD-RSH-CAM's share of exact exchange comes from the electronic permittivity in r²SCAN, and wasn't made self-consistent. Fitted to the screening in the random-phase approximation on r²SCAN's bands, its inverse range is 1.46 Å⁻¹.", "The search can still miss a lower structure. In 91 settled defects of a random sample, twelve further random starting structures at each charge that they held lowered the least energy at some Fermi level by over 0.1 eV in 11, in r²SCAN's first supercell. The median of those falls was 0.4 eV (17% of the gap), and the largest 1.9 eV. Counting unstable charges too, 27 of 424 states fell by over 0.1 eV. This record's values include no such further random structures.", "At a charge of +5, +4, +3, +2, +1 and 0, the stage with random starts replaced the search's earlier state, for a gain of under 0.5 eV. That earlier state didn't go on to any larger supercell or hybrid, where it could be the lower. ", "To scale any error here, 0.1 eV is 2.5% of this crystal's gap in HSE06. The tests and other runs of ours that the methods' notes cite mostly used earlier builds of the programs."], "on r²SCAN": ["Aligned by the mean electrostatic potential, HSE06's valence-band top lies 0.73 eV below r²SCAN's, and its conduction-band bottom 0.41 eV above r²SCAN's, whose gap is 2.83 eV with the supercell's settings. Unless it is said below, a deep level stays put while those edges move, so its depth changes by that edge's shift.", "With r²SCAN, VASP also relaxed the states that are stable or nearly so in a larger supercell, of 130 atoms whose images lie 12.7 Å apart, and corrected them likewise. That changed their energies by +0.33 eV at +4, +0.23 eV at +3, +0.15 eV at +2, 0.00 eV at +1, −0.02 eV at 0 and +0.06 eV at −1. One more state was run in that cell, but at a charge of 0, a carrier that was held in the first cell didn't stay localised there by our test, which can be too strict, so its energy is less sure. In the larger cell the trapped electron kept 24% of its orbital on its leading atom, against 61% in the first. So it isn't settled that the electron traps itself, and its trapped structure may come from the first cell's small size. The results include those changes, while the structures and the relaxation that follows a capture are the first cell's. Any other charge takes the change of the nearest one that was repeated. Counting from the valence-band top, the first cell alone gave (+4/+3) at 0.78 eV; (+3/+2) at 1.88 eV; (+2/+1) at 2.89 eV; (+1/0) at 3.65 eV; (0/−1) at 3.82 eV. Not all of that is settled. A still larger cell might move (+4/+3), (+2/+1) and the formation energy by up to as much again, either way.", "The charges' crossing (+1/−1) lies 3.76 eV above the valence-band top.", "At a charge of +3, with two unpaired electrons and 78% of the atoms' spin on one Co, it has 4 O at 1.82 Å. At a charge of +2, with one unpaired electron and 86% of the atoms' spin on one Co, it has 4 O at 1.86 to 1.92 Å. At a charge of +4, with three unpaired electrons and 65% of the atoms' spin on one Co, it has 4 O at 1.78 Å. At a charge of +1, it has 4 O at 1.91 to 1.95 Å. At a charge of −1, it has 3 O at 1.87 Å and 1 Ti at 1.93 Å, and one Ti atom has moved 0.7 Å away from it. At a charge of 0 the defect has the localised electron. 61% of its orbital is on one Ti, with 13% in all on two more Ti nearby. The first Ti's 6 bonds to O, of 1.87 to 2.19 Å, change by between −0.06 and +0.18 Å.", "At a charge of +3 the defect can capture an electron from the conduction-band bottom, which frees 2.16 eV. The atoms then move, by 1.9 amu^½ Å in mass-weighted distance, and give 0.71 eV to phonons, so the emission peaks at 1.45 eV. Of that relaxation, 0.26 eV is the correction for the cell's size, mostly for the ions' polarisation beyond it. The motion and its forces are only those within the cell. By the forces that set off that motion, the phonons' mean energy is 67 meV, and so the Huang–Rhys factor is 11. That makes the band 0.51 eV wide at half its height in the cold, and 0.55 eV at 300 K. The two states' parabolas cross 0.74 eV up, which is the classical barrier to capture without light. Any error in HSE06's gap passes into these energies. Stiff modes rule the phonons' mean energy, so the Huang–Rhys factor is a lower bound. This isn't the light of a transition within Co's own d or f shells, which wasn't calculated. The electron is taken from its band's edge, though by this method it first traps itself in this crystal, by 0.26 eV, which would lower the zero-phonon line by as much. In our tests of an earlier version of this method in GaN, emission peaks were 0.15 to 0.9 eV too low, or 4 to 26% of its gap.", "Where Co has a partly filled d or f shell, its levels are less sure, since r²SCAN misplaces such a shell. At a charge of +5 a state with two unpaired electrons lay lowest in PBEsol, but had some of its charge in a band. So the one that was kept, with no unpaired electrons, may be an excited state, and that charge more stable than it seems. At a charge of −1 a state with two unpaired electrons lay lowest in PBEsol, but had some of its charge in a band. So the one that was kept, with no unpaired electrons, may be an excited state, and that charge more stable than it seems.", "At a charge of 0 the electron was trapped only in the first supercell, so it may be shallow, and that charge's energy and levels aren't settled.", "These numbers aren't settled, and are only for information. The charges that came out stable are +4, +3, +2, +1, 0 and −1. With the Fermi level at the valence-band top, the formation energy came out at 4.58 eV at a charge of 0. A localised carrier's energy is from an orbital of the distorted cell without it, and moves with its band edge from r²SCAN to HSE06. Counted from the valence-band top, the runs put the level (+1/0) at 3.65 eV and the level (0/−1) at 3.88 eV.", "No formation energy is given at a charge of +5, where the spin that lay lowest in PBEsol had some of its charge in a band, so that the one that was kept may be an excited state.", "With the Fermi level less than 1.20 eV above the valence-band top its energy is below zero, so it would form until it had pushed the Fermi level back.", "The level (+4/+3) lies inside r²SCAN's own valence band, and would leave the gap if it moved with that edge to HSE06's. In such a compound of Ti, HSE06's gap may be too wide as well as too narrow, and the levels' depths err with it. The edges' error also passes into the formation energies of charged states, and of those with a shallow or localised carrier.", "The chemical potentials rest on energies at 0 K in r²SCAN, by our DFT code, of the elements, the host and any competing phases, each relaxed within its symmetry and searched for lower magnetic states in small cells. Those phases were picked from lists of known and predicted crystals by earlier calculations and learned potentials' estimates, so one may have been missed. Unmeasured cells that seem to be only the host with a little of the guest weren't counted."], "on HSE06": ["Our DFT code then relaxed the perfect cell and 15 of the defect's structures in HSE06, on the same lattice. The perfect cell's atoms moved by up to 0.04 Å, which gained 0.24 eV, and the defect's structures were given the same moves beforehand. The valence-band top and the gap of 4.16 eV are HSE06's by our DFT code for the crystal's own cell, whose atoms were relaxed likewise, but on a k-mesh and with its symmetry kept. That widened the gap by 0.20 eV.", "At each structure's end our DFT code searched for a lower electronic state, with the net spin free. The atoms were held in that search, so it can miss a state that is lower only once they have moved. At a charge of +1 it found a state 0.03 eV lower, with a net moment of 0.0 μB, which isn't counted, since its own run didn't stay in it.", "At a charge of +5 the defect was also relaxed from the structure and spin that it has in DD-RSH-CAM, which gave no clearly lower state that it holds tightly. At a charge of +2 the defect was also relaxed from the structure and spin that it has in DD-RSH-CAM, which gave no clearly lower state that it holds tightly. At a charge of +1 the defect was also relaxed from the structure and spin that it has in DD-RSH-CAM, which gave no clearly lower state that it holds tightly. At a charge of −1 the defect was also relaxed from the structure and spin that it has in DD-RSH-CAM, which gave no clearly lower state that it holds tightly.", "With r²SCAN, VASP also relaxed the states that are stable or nearly so in a larger supercell, of 130 atoms whose images lie 12.7 Å apart, and corrected them likewise. That changed their energies by +0.33 eV at +4, +0.23 eV at +3, +0.15 eV at +2, 0.00 eV at +1, −0.02 eV at 0 and +0.06 eV at −1. One more state was run in that cell, but at a charge of 0, a carrier that was held in the first cell didn't stay localised there by our test, which can be too strict, so its energy is less sure. HSE06 wasn't run in that cell, and its energies at those charges are given the same changes. A still larger cell might move a level by up to as much again, either way. Any other charge takes the change of the nearest one that was repeated.", "As the Fermi level rises through the gap, the defect's charge goes from +5 to +3, then +2, then +1, then 0, then −1. (+5/+3) lies 0.33 eV above the valence-band top and 3.83 eV below the conduction-band bottom. It takes more than one electron at once, but there the charge +4 lies 0.09 eV higher, so near that a negative U isn't shown. (+3/+2) lies 1.76 eV above the valence-band top and 2.40 eV below the conduction-band bottom. (+2/+1) lies 2.99 eV above the valence-band top and 1.16 eV below the conduction-band bottom. (+1/0) lies 3.54 eV above the valence-band top and 0.62 eV below the conduction-band bottom. (0/−1) lies 3.74 eV above the valence-band top and 0.42 eV below the conduction-band bottom.", "Counting from the valence-band top, the study from r²SCAN's energies, in HSE06's gap of 3.96 eV on r²SCAN's structure, has (+4/+3) at 0.67 eV; (+3/+2) at 1.79 eV; (+2/+1) at 2.75 eV; (+1/0) at 3.65 eV; (0/−1) unsettled at 3.88 eV. That study's energy at a charge of 0 isn't plain r²SCAN's, whose self-interaction tends to spread a carrier. The trapped electron's energy is taken from its orbital, as calculated in the same structure without that carrier. Not all of that study's levels are settled.", "At a charge of +3, with two unpaired electrons and 83% of the atoms' spin on one Co, it has 4 O at 1.81 Å. At a charge of +2, with one unpaired electron and 87% of the atoms' spin on one Co, it has 4 O at 1.85 to 1.91 Å. At a charge of +5, with two unpaired electrons and 53% of the atoms' spin on one Co, it has 4 O at 1.76 Å. At a charge of +1, it has 4 O at 1.93 to 1.96 Å. At a charge of 0, with one unpaired electron and 76% of the atoms' spin on one Ti, it has 4 O at 1.95 to 1.98 Å.", "The defect's own relaxation in HSE06 gained 0.64 eV at +5, 0.14 eV at +4, 0.11 eV at +3, 0.06 eV at +2, 0.07 eV at +1, 0.17 eV at 0 and 0.73 eV at −1. With self-interaction taken out, the study in r²SCAN traps an electron 0.31 eV from the conduction-band bottom, at a charge of 0. Methods can differ by half an eV or more on such a carrier, even on one structure.", "At a charge of +3 the defect can capture an electron from the conduction-band bottom, which frees 2.40 eV. The atoms then move, by 1.9 amu^½ Å in mass-weighted distance, and give 0.84 eV to phonons, so the emission peaks at 1.56 eV. Of that relaxation, 0.25 eV is the correction for the cell's size, mostly for the ions' polarisation beyond it. The motion and its forces are only those within the cell. By the forces that set off that motion, the phonons' mean energy is 70 meV, and so the Huang–Rhys factor is 12. That makes the band 0.57 eV wide at half its height in the cold, and 0.61 eV at 300 K. The two states' parabolas cross 0.72 eV up, which is the classical barrier to capture without light. Any error in HSE06's gap passes into these energies. Stiff modes rule the phonons' mean energy, so the Huang–Rhys factor is a lower bound. This isn't the light of a transition within Co's own d or f shells, which wasn't calculated. This hybrid's light, as it's calculated here, wasn't checked against measurement.", "Where Co has a partly filled d or f shell, its levels are less sure, since its starting structures and spins come from semilocal functionals, and a hybrid too can misplace such a shell. At a charge of +5 the correction for the cell's size is 0.0 eV. It takes the charge as a point, and hasn't been tested here at so high a charge, so what rests on that state is less sure than usual.", "The charge 0 is stable by only 0.10 eV, which is within this method's error, so it may not be stable at all. In the study in r²SCAN, the last hole at a charge of +5 is bound hardly more deeply, if at all, than one that traps itself in the perfect crystal, which gains 0.28 eV with its self-interaction avoided. So it may belong or pass to the host, and that charge may not be stable. In the study in r²SCAN, the last electron at a charge of −1 is bound hardly more deeply, if at all, than one that traps itself in the perfect crystal, which gains 0.26 eV with its self-interaction avoided. So it may belong or pass to the host, and that charge may not be stable. In such a compound of Ti, HSE06's gap may be too wide as well as too narrow, and the levels' depths err with it.", "The search can miss holes that are trapped on separate anions, and the hybrid was given a further start for them only where its notes say so, on one choice of atoms. So a state with several holes may lie lower than any here, by some tenths of an eV or more, which would move or add levels on the valence band's side."], "on DD-RSH-CAM": ["Our DFT code then relaxed the perfect cell and 15 of the defect's structures in DD-RSH-CAM, on the same lattice. The perfect cell's atoms moved by up to 0.04 Å, which gained 0.33 eV, and the defect's structures were given the same moves beforehand. The valence-band top and the gap of 5.19 eV are DD-RSH-CAM's by our DFT code for the crystal's own cell, whose atoms were relaxed likewise, but on a k-mesh and with its symmetry kept. That widened the gap by 0.26 eV. DD-RSH-CAM's share of exact exchange falls from 100% at short range to 19% at long range, which is the inverse of the crystal's electronic permittivity, and is half way between at 0.3 Å. Where a band edge is made of d levels whose shell isn't full, DD-RSH-CAM's gap can be far too wide: by 1 to 3 eV in the monoxides from MnO to NiO (Liu et al., 2020, J. Phys.: Condens. Matter 32, 015502). In our tests it is 0.7 eV too wide in TiO₂, whose shell is empty, and in LiCoO₂, whose cobalt has no moment, it is 6.5 eV where HSE06 gives 4.2.", "At a charge of +5 the last holes include some on the host's atoms, up to 4.6 Å from the guest. Their level of 0.94 eV is hardly deeper, if at all, than that of a hole in the perfect crystal, which we estimate at 1.10 eV. So that charge isn't counted. Whether a charge more positive than +3 is stable isn't known.", "At each structure's end our DFT code searched for a lower electronic state, with the net spin free. The atoms were held in that search, so it can miss a state that is lower only once they have moved. At a charge of +5 the state that counts is that search's, with four unpaired electrons, and lies 3.92 eV below the state with no net spin from which the search began, which is part of its gain on relaxing. At a charge of +2 the state that counts is that search's, with three unpaired electrons, and lies 0.53 eV below the state with one unpaired electron from which the search began, which is part of its gain on relaxing. At a charge of +1 the state that counts is that search's, with two unpaired electrons, and lies 1.17 eV below the state with no net spin from which the search began, which is part of its gain on relaxing. At a charge of 0 the state that counts is that search's, with one unpaired electron, and lies 0.46 eV below the state with one unpaired electron from which the search began, which is part of its gain on relaxing. At a charge of −1 the state that counts is that search's, with opposed moments and no net spin, and lies 0.40 eV below the state with two unpaired electrons from which the search began, which is part of its gain on relaxing.", "At a charge of +5 the defect was also relaxed from the structure and spin that it has in HSE06, which gave no clearly lower state that it holds tightly. At a charge of +2 the defect was also relaxed from the structure and spin that it has in HSE06, which gave no clearly lower state that it holds tightly. At a charge of +1 the defect was also relaxed from the structure and spin that it has in HSE06, which gave no clearly lower state that it holds tightly. At a charge of −1 the defect was also relaxed from the structure and spin that it has in HSE06, which gave no clearly lower state that it holds tightly.", "With r²SCAN, VASP also relaxed the states that are stable or nearly so in a larger supercell, of 130 atoms whose images lie 12.7 Å apart, and corrected them likewise. That changed their energies by +0.33 eV at +4, +0.23 eV at +3, +0.15 eV at +2, 0.00 eV at +1, −0.02 eV at 0 and +0.06 eV at −1. One more state was run in that cell, but at a charge of 0, a carrier that was held in the first cell didn't stay localised there by our test, which can be too strict, so its energy is less sure. DD-RSH-CAM wasn't run in that cell, and its energies at those charges are given the same changes. A still larger cell might move a level by up to as much again, either way. Any other charge takes the change of the nearest one that was repeated.", "As the Fermi level rises through the gap, the defect's charge seems to go from +5 to +3, then +2, then +1, then −1. (+5/+3) isn't settled, and came out 0.94 eV above the valence-band top and 4.25 eV below the conduction-band bottom. It takes more than one electron at once (negative U), and there the charge +4 lies 0.62 eV higher. (+3/+2) lies 1.90 eV above the valence-band top and 3.29 eV below the conduction-band bottom. (+2/+1) lies 3.76 eV above the valence-band top and 1.43 eV below the conduction-band bottom. (+1/−1) lies 4.18 eV above the valence-band top and 1.01 eV below the conduction-band bottom. It takes more than one electron at once (negative U), and there the charge 0 lies 0.15 eV higher.", "Counting from the valence-band top, the study from r²SCAN's energies, in HSE06's gap of 4.0 eV, has (+4/+3) at 0.67 eV; (+3/+2) at 1.79 eV; (+2/+1) at 2.75 eV; (+1/0) at 3.65 eV; (0/−1) unsettled at 3.88 eV. That puts (+4/+3) 3.29 eV, (+3/+2) 2.16 eV, (+2/+1) 1.21 eV and (+1/0) 0.31 eV below HSE06's conduction-band bottom. That study's energy at a charge of 0 isn't plain r²SCAN's, whose self-interaction tends to spread a carrier. The trapped electron's energy is taken from its orbital, as calculated in the same structure without that carrier. Not all of that study's levels are settled.", "At a charge of +3, with two unpaired electrons and 97% of the atoms' spin on one Co, it has 4 O at 1.81 Å. At a charge of +2, with three unpaired electrons and 88% of the atoms' spin on one Co, it has 4 O at 1.95 Å. At a charge of +5, with four unpaired electrons and 89% of the atoms' spin on one Co and two O, it has 4 O at 1.81 Å. At a charge of +1, with two unpaired electrons and 68% of the atoms' spin on one Co, it has 4 O at 1.94 to 1.99 Å. At a charge of −1, it has 4 O at 2.04 to 2.07 Å and 2 Ba at 2.45 Å.", "The defect's own relaxation in DD-RSH-CAM gained 4.29 eV at +5, 0.23 eV at +4, 0.19 eV at +3, 0.66 eV at +2, 1.30 eV at +1, 0.83 eV at 0 and 1.88 eV at −1. With self-interaction taken out, the study in r²SCAN traps an electron 0.31 eV from the conduction-band bottom, at a charge of 0. Methods can differ by half an eV or more on such a carrier, even on one structure.", "At a charge of +3 the defect can capture an electron from the conduction-band bottom, which frees 3.29 eV. The atoms then move, by 1.9 amu^½ Å in mass-weighted distance, and give 1.41 eV to phonons, so the emission peaks at 1.88 eV. Of that relaxation, 0.21 eV is the correction for the cell's size, mostly for the ions' polarisation beyond it. The motion and its forces are only those within the cell. By the forces that set off that motion, the phonons' mean energy is 81 meV, and so the Huang–Rhys factor is 17. That makes the band 0.80 eV wide at half its height in the cold, and 0.83 eV at 300 K. The two states' parabolas cross 0.63 eV up, which is the classical barrier to capture without light. Any error in DD-RSH-CAM's gap passes into these energies. Stiff modes rule the phonons' mean energy, so the Huang–Rhys factor is a lower bound. This isn't the light of a transition within Co's own d or f shells, which wasn't calculated. This hybrid's light, as it's calculated here, wasn't checked against measurement.", "Where Co has a partly filled d or f shell, its levels are less sure, since its starting structures and spins come from semilocal functionals, and a hybrid too can misplace such a shell. At a charge of +5 the correction for the cell's size is 0.4 eV. It takes the charge as a point, and hasn't been tested here at so high a charge, so what rests on that state is less sure than usual.", "The search can miss holes that are trapped on separate anions, and the hybrid was given a further start for them only where its notes say so, on one choice of atoms. So a state with several holes may lie lower than any here, by some tenths of an eV or more, which would move or add levels on the valence band's side.", "No charge more positive than +5 was calculated, though it may reach one, so a level may be missing, and the formation energy too high."]}, "run_times": ["HSE06 single point, with a search for lower states, in our DFT code, 2 runs (60 to 61 atoms): 482 to 1,170 s each on 8 vCPUs (Intel Xeon).", "HSE06 relaxation, with a search for lower states, in our DFT code, 18 runs (60 to 61 atoms): 485 to 7,299 s each on 8 vCPUs (AMD EPYC, Intel Xeon).", "HSE06 band edges of the host in our DFT code (5 atoms): 7 s on 16 vCPUs (AMD EPYC).", "HSE06 relaxation of the host's own cell in our DFT code (5 atoms): 13 s on 8 vCPUs (AMD EPYC).", "HSE06 band edges of the host in our DFT code (5 atoms): 16 s on 8 vCPUs (Intel Xeon).", "DD-RSH-CAM single point, with a search for lower states, in our DFT code, 2 runs (60 to 61 atoms): 670 to 938 s each on 8 vCPUs (AMD EPYC, Intel Xeon).", "DD-RSH-CAM relaxation, with a search for lower states, in our DFT code, 18 runs (60 to 61 atoms): 395 to 21,337 s each on 8 vCPUs (AMD EPYC, Intel Xeon).", "DD-RSH-CAM band edges of the host in our DFT code (5 atoms): 13 s on 16 vCPUs (AMD EPYC).", "DD-RSH-CAM relaxation of the host's own cell in our DFT code (5 atoms): 23 s on 8 vCPUs (AMD EPYC).", "DD-RSH-CAM band edges of the host in our DFT code (5 atoms): 83 s on 8 vCPUs (Intel Xeon).", "HSE06 single point of a reference in our DFT code (2 atoms): 372 s on 8 vCPUs (AMD EPYC).", "r²SCAN single point, with a search for lower states, in our DFT code, 7 runs (60 to 61 atoms): 39 to 301 s each on 8 vCPUs (AMD EPYC, Intel Xeon).", "r²SCAN single point of a reference in our DFT code (2 atoms): 17 s on 8 vCPUs (AMD EPYC).", "G₀W₀ of the host in our DFT code (5 atoms): 6 s on 16 vCPUs (AMD EPYC).", "G₀W₀ of a doped supercell in our DFT code (61 atoms): 50 s on 16 vCPUs (AMD EPYC)."]}